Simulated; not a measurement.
{"material": "amorphous SiO₂/largely crystalline HfO₂ with an oxide layer of 75% Zr and 25% Ca", "family": "dipole layers between amorphous silica and largely crystalline hafnia", "design": {"dopant": "Zr", "codopant": "Ca", "share": 25}, "added_cations_1e14_per_cm2": {"Ca": 1.81, "Zr": 5.44}, "method": "Learned potentials made this structure. NEP89 quenched the two films, and PET-MAD relaxed them, and then, with every mass set to 25 u, melted the middle of the stack at 5000 K, held it at 3200 K for 4.5 ps, cooled it to 1400 K in 9 ps and then to 100 K, and relaxed it. r²SCAN at 500 eV (PAW, Γ point, dipole correction) then relaxed it for up to 12 steps, towards 0.12 eV/Å. Atoms tagged 0 stayed where the potentials put them, and those tagged 2 moved as one body. The undoped stacks' and crystalline oxides' values were calculated beforehand in the DFT code, with the same PAW files. A threshold shift is the vacuum step of a blank, which is the same stack with a layer of HfO₂, less this stack's.", "check_against_measurements": "This method missed its check: for six elements, differences between mean shifts were 0.32 V off, where 0.25 was allowed and predicting no change gives 0.44. That supports a large change's direction, and not its size. The other quantities are unchecked. No measured shift was compared for Ca. No measured shift was compared for Zr.", "limits": "There is no silicon channel, gate metal or fixed charge, and the layer was put at the interface by hand. The potentials have no explicit long-range electrostatics. PET-MAD's energies favour large dipoles more than r²SCAN's do, so it probably exaggerates differences between layers. The slab's free faces can set its gap. The melt's height is fixed by an assumed volume for each oxide, which the added thickness mostly repeats.", "note": "This is one small glass. Its step scatters from glass to glass by 0.6 to 1.2 V, depending on the layer, so only the mean of many is a prediction. A state's shares are as the DFT code divides it among the atoms, and another division would give other shares.", "zero_of_the_shifts": "The blank only adds HfO₂ to HfO₂, which should shift nothing, yet its vacuum step lies 0.26 ± 0.05 V from that of the stack with no layer, for an unknown cause. So the zero of these shifts is unsure by about that much, and those from the blank were mostly more negative than the measured ones.", "threshold_shift_of_all_cells_V": {"mean": -0.308, "standard_error": 0.065, "cells": 126, "mean_from_the_stack_with_no_layer": -0.053}, "r2SCAN": {"vacuum_step_hafnia_less_silica_eV": -1.389, "slab_gap_eV": 4.286, "highest_filled_state_shares": {"O": 0.95, "Si": 0.01, "Hf": 0.02, "Zr": 0.02, "Ca": 0.01}, "lowest_empty_state_shares": {"O": 0.4, "Si": 0.0, "Hf": 0.6, "Zr": 0.0, "Ca": 0.0}, "threshold_shift_V": 0.362, "largest_force_left_eV_per_angstrom": 0.11, "dopants": {"Ca": {"effective_coordination_number": 4.79, "oxygen_bond_angstrom": 2.336, "share_of_its_oxygens_on_Si": 0.22, "share_of_its_oxygens_on_Hf": 0.67}, "Zr": {"effective_coordination_number": 4.52, "oxygen_bond_angstrom": 2.029, "share_of_its_oxygens_on_Si": 0.35, "share_of_its_oxygens_on_Hf": 0.43}}, "Si_O_Si_bridges": 44, "oxygens_on_one_Si": 8, "O_O_bonds": 0}, "structure_from_the_learned_potentials": {"cell_angstrom": [10.5, 10.5, 29.0], "elements": "O Si O Si O O O O O O Si O Si O O O O Si O Si O O O Si O O Si O O O O Si Si Si O O Si O Si O O O O O O O Si Si Si O Si O Si Si O Si O O O O Si O Si Si O O O O O O Si O O Hf O O O O O O O Hf O O Hf O O Hf Hf Hf Hf O O O O O Hf O O O O O Hf O Hf Hf Hf O Hf O Hf Hf O O O Hf O Hf Hf O O O O Hf O O O O O O Hf O O Hf O O Hf O O Hf Hf O O O O O O O Zr O O O O Zr O O O Zr O Ca Ca Zr O Zr O Zr", "tags": "1000110001011011010110111001100111110001110011100010011110000100000001001121121222111222111222112121122121211221121121122122122221122211211222111111111111111111111111", "positions_angstrom": [[1.317, 3.399, 10.237], [8.499, 0.38, 6.439], [6.005, 5.307, 8.031], [9.253, 5.872, 6.974], [4.508, 4.338, 9.893], [7.043, 3.622, 9.827], [2.183, 1.842, 8.22], [8.112, 10.235, 7.882], [0.698, 2.908, 6.299], [6.267, 8.996, 9.379], [9.8, 2.844, 7.146], [8.452, 5.602, 10.624], [1.009, 2.045, 9.352], [5.594, 0.103, 7.413], [3.31, 3.872, 12.077], [8.895, 0.918, 11.13], [1.512, 9.627, 7.888], [6.974, 8.549, 10.771], [10.091, 1.973, 8.483], [9.203, 6.834, 9.873], [4.081, 6.307, 11.884], [7.318, 10.379, 5.427], [6.674, 1.005, 9.736], [4.54, 4.814, 11.46], [6.317, 1.641, 12.259], [7.854, 5.862, 6.142], [1.434, 7.113, 6.125], [0.233, 9.26, 11.384], [2.47, 8.363, 9.91], [1.994, 0.681, 5.859], [9.397, 4.352, 7.513], [1.237, 8.055, 10.966], [10.369, 0.311, 11.565], [1.663, 3.825, 11.768], [1.836, 7.578, 12.399], [6.249, 7.411, 11.6], [5.011, 2.874, 6.224], [5.503, 6.865, 5.924], [4.252, 7.87, 5.932], [8.478, 8.164, 10.413], [8.167, 9.612, 16.437], [0.941, 0.958, 10.528], [9.069, 6.907, 8.238], [4.816, 9.271, 5.216], [0.264, 6.976, 10.238], [4.403, 9.042, 12.657], [7.542, 4.367, 11.2], [2.5, 8.381, 8.28], [2.096, 2.129, 6.615], [8.59, 2.023, 6.417], [4.961, 7.51, 12.612], [5.71, 4.23, 5.643], [5.738, 3.947, 8.908], [1.37, 6.254, 13.246], [6.988, 9.826, 11.786], [7.274, 0.852, 11.239], [0.956, 5.245, 12.035], [1.685, 7.072, 7.744], [0.053, 6.23, 6.006], [9.991, 10.393, 6.133], [1.025, 9.971, 6.358], [6.093, 4.653, 11.956], [6.66, 10.376, 8.594], [6.28, 5.552, 6.43], [3.852, 8.416, 7.398], [5.303, 1.534, 5.342], [3.381, 3.003, 6.19], [5.571, 2.79, 7.769], [1.128, 8.597, 5.53], [1.629, 2.981, 16.102], [5.718, 0.02, 5.79], [2.946, 6.941, 5.439], [8.096, 7.661, 19.934], [8.262, 9.147, 18.479], [6.409, 9.15, 21.964], [8.158, 5.146, 20.154], [2.982, 10.497, 18.146], [6.407, 3.903, 21.966], [1.37, 2.514, 19.358], [8.16, 3.577, 23.776], [8.159, 8.828, 23.777], [4.657, 5.017, 22.259], [5.854, 0.316, 14.965], [1.172, 0.019, 20.112], [10.019, 1.418, 19.584], [9.908, 9.151, 21.961], [1.166, 1.134, 23.724], [8.158, 10.266, 22.251], [1.031, 3.966, 17.696], [2.95, 1.304, 19.666], [8.132, 3.829, 18.497], [9.911, 1.176, 21.77], [4.66, 1.134, 23.723], [2.905, 3.904, 21.966], [2.926, 4.609, 18.326], [8.663, 1.455, 14.996], [4.66, 10.265, 22.252], [4.702, 0.032, 20.146], [1.156, 3.575, 23.784], [2.512, 7.813, 18.436], [1.138, 9.038, 16.197], [6.408, 6.427, 21.774], [2.908, 7.681, 23.356], [8.133, 10.448, 20.057], [2.908, 2.428, 23.351], [4.787, 4.06, 17.649], [9.909, 2.43, 23.352], [1.1, 5.556, 20.054], [1.179, 9.356, 18.081], [1.154, 8.828, 23.778], [1.158, 5.015, 22.259], [9.756, 6.448, 19.651], [6.512, 7.921, 18.041], [2.911, 1.181, 21.764], [8.109, 2.445, 19.937], [3.035, 6.245, 19.625], [4.654, 3.575, 23.78], [6.374, 6.54, 19.638], [4.623, 9.138, 18.349], [9.911, 3.9, 21.965], [8.151, 1.138, 23.721], [4.61, 2.452, 19.149], [1.164, 6.387, 23.728], [1.157, 10.267, 22.251], [4.521, 8.607, 16.468], [2.913, 6.431, 21.772], [2.907, 9.155, 21.969], [9.908, 6.426, 21.774], [8.16, 6.386, 23.73], [9.803, 2.774, 18.012], [6.354, 1.344, 19.59], [6.406, 1.177, 21.765], [4.66, 8.824, 23.777], [6.409, 7.678, 23.356], [3.536, 1.601, 13.741], [6.802, 2.478, 17.617], [9.909, 7.683, 23.353], [4.735, 5.2, 20.139], [4.652, 7.672, 19.754], [6.406, 2.429, 23.349], [8.16, 5.016, 22.256], [4.658, 6.384, 23.734], [10.398, 0.679, 13.136], [6.328, 10.459, 18.116], [1.043, 5.715, 16.702], [7.927, 6.687, 15.857], [2.439, 5.484, 14.213], [0.14, 6.808, 14.173], [9.581, 2.678, 13.66], [9.936, 0.068, 18.133], [4.607, 5.925, 16.748], [6.526, 5.071, 18.163], [1.117, 2.977, 13.053], [4.976, 0.414, 13.249], [4.408, 3.361, 15.87], [9.539, 4.116, 15.011], [9.51, 5.278, 17.976], [7.202, 0.849, 16.224], [5.365, 7.106, 14.121], [9.985, 9.869, 14.991], [2.661, 7.145, 16.023], [2.879, 3.307, 14.604], [10.103, 8.047, 18.499], [5.958, 7.17, 16.041], [8.484, 3.527, 12.22], [9.73, 5.904, 15.742]]}, "structure_after_r2SCAN": {"cell_angstrom": [10.5, 10.5, 29.0], "elements": "O Si O Si O O O O O O Si O Si O O O O Si O Si O O O Si O O Si O O O O Si Si Si O O Si O Si O O O O O O O Si Si Si O Si O Si Si O Si O O O O Si O Si Si O O O O O O Si O O Hf O O O O O O O Hf O O Hf O O Hf Hf Hf Hf O O O O O Hf O O O O O Hf O Hf Hf Hf O Hf O Hf Hf O O O Hf O Hf Hf O O O O Hf O O O O O O Hf O O Hf O O Hf O O Hf Hf O O O O O O O Zr O O O O Zr O O O Zr O Ca Ca Zr O Zr O Zr", "tags": "1000110001011011010110111001100111110001110011100010011110000100000001001121121222111222111222112121122121211221121121122122122221122211211222111111111111111111111111", "positions_angstrom": [[1.331, 3.401, 10.16], [8.499, 0.38, 6.439], [6.005, 5.307, 8.031], [9.253, 5.872, 6.974], [4.488, 4.298, 9.856], [7.058, 3.627, 9.796], [2.183, 1.842, 8.22], [8.112, 10.235, 7.882], [0.698, 2.908, 6.299], [6.252, 8.997, 9.389], [9.8, 2.844, 7.146], [8.452, 5.627, 10.6], [1.01, 2.037, 9.326], [5.594, 0.103, 7.413], [3.338, 3.826, 12.025], [8.907, 0.886, 11.14], [1.512, 9.627, 7.888], [6.962, 8.54, 10.78], [10.091, 1.973, 8.483], [9.201, 6.865, 9.865], [4.103, 6.279, 11.753], [7.318, 10.379, 5.427], [6.69, 1.011, 9.725], [4.559, 4.774, 11.412], [6.329, 1.657, 12.236], [7.854, 5.862, 6.142], [1.434, 7.113, 6.125], [0.248, 9.256, 11.38], [2.497, 8.392, 9.901], [1.994, 0.681, 5.859], [9.397, 4.352, 7.513], [1.256, 8.071, 10.933], [10.402, 0.309, 11.535], [1.691, 3.823, 11.677], [1.9, 7.578, 12.331], [6.322, 7.38, 11.65], [5.011, 2.874, 6.224], [5.503, 6.865, 5.924], [4.252, 7.87, 5.932], [8.477, 8.195, 10.414], [8.257, 9.476, 16.115], [0.965, 0.946, 10.493], [9.069, 6.907, 8.238], [4.816, 9.271, 5.216], [0.267, 7.015, 10.204], [4.438, 8.882, 12.726], [7.561, 4.376, 11.161], [2.5, 8.381, 8.28], [2.096, 2.129, 6.615], [8.59, 2.023, 6.417], [4.997, 7.366, 12.623], [5.71, 4.23, 5.643], [5.738, 3.947, 8.908], [1.411, 6.233, 13.114], [6.938, 9.84, 11.77], [7.285, 0.864, 11.228], [1.014, 5.258, 11.881], [1.685, 7.072, 7.744], [0.053, 6.23, 6.006], [9.991, 10.393, 6.133], [1.025, 9.971, 6.358], [6.105, 4.627, 11.918], [6.66, 10.376, 8.594], [6.28, 5.552, 6.43], [3.852, 8.416, 7.398], [5.303, 1.534, 5.342], [3.381, 3.003, 6.19], [5.571, 2.79, 7.769], [1.128, 8.597, 5.53], [1.704, 2.815, 15.853], [5.718, 0.02, 5.79], [2.946, 6.941, 5.439], [8.254, 7.436, 19.588], [8.399, 8.927, 18.12], [6.559, 8.868, 21.594], [8.277, 4.912, 19.784], [3.114, 10.34, 17.795], [6.556, 3.621, 21.596], [1.414, 2.261, 19.093], [8.309, 3.295, 23.407], [8.308, 8.546, 23.407], [4.806, 4.735, 21.889], [5.795, 0.231, 14.817], [1.298, -0.242, 19.753], [10.107, 1.18, 19.245], [10.057, 8.869, 21.591], [1.315, 0.852, 23.354], [8.307, 9.984, 21.881], [1.12, 3.805, 17.452], [3.042, 1.114, 19.327], [8.249, 3.613, 18.146], [10.06, 0.894, 21.4], [4.809, 0.852, 23.354], [3.055, 3.622, 21.596], [3.008, 4.148, 18.124], [8.654, 1.434, 14.823], [4.809, 9.982, 21.882], [4.817, -0.218, 19.797], [1.306, 3.292, 23.414], [2.693, 7.726, 18.185], [1.32, 8.886, 15.889], [6.558, 6.145, 21.404], [3.057, 7.398, 22.986], [8.308, 10.211, 19.701], [3.057, 2.146, 22.981], [4.933, 3.844, 17.507], [10.058, 2.148, 22.982], [1.259, 5.354, 19.644], [1.32, 9.19, 17.777], [1.303, 8.546, 23.408], [1.308, 4.733, 21.889], [9.908, 6.245, 19.309], [6.613, 7.775, 17.807], [3.06, 0.899, 21.394], [8.214, 2.224, 19.597], [3.235, 5.986, 19.131], [4.803, 3.293, 23.41], [6.512, 6.326, 19.301], [4.692, 8.898, 18.107], [10.061, 3.618, 21.595], [8.3, 0.856, 23.351], [4.735, 2.213, 18.909], [1.314, 6.105, 23.358], [1.306, 9.985, 21.881], [4.729, 8.374, 16.2], [3.062, 6.148, 21.402], [3.056, 8.873, 21.599], [10.057, 6.144, 21.404], [8.309, 6.104, 23.36], [9.896, 2.562, 17.695], [6.465, 1.123, 19.284], [6.556, 0.895, 21.395], [4.809, 8.542, 23.407], [6.558, 7.396, 22.986], [3.535, 1.52, 13.587], [6.81, 2.339, 17.353], [10.058, 7.401, 22.983], [4.943, 4.9, 19.72], [4.798, 7.434, 19.53], [6.556, 2.147, 22.979], [8.31, 4.734, 21.887], [4.808, 6.102, 23.364], [10.497, 0.703, 13.084], [6.461, 10.274, 17.817], [1.229, 5.606, 16.537], [8.033, 6.651, 15.73], [2.481, 5.446, 14.051], [0.17, 6.766, 14.012], [9.618, 2.672, 13.579], [10.069, -0.134, 17.751], [4.49, 5.908, 17.145], [6.726, 4.978, 17.644], [1.137, 2.988, 12.944], [4.97, 0.324, 13.1], [4.531, 3.488, 15.623], [9.629, 4.09, 14.938], [9.644, 5.063, 17.678], [7.226, 0.683, 15.987], [5.318, 6.74, 14.085], [10.128, 9.824, 14.84], [2.807, 7.072, 15.746], [2.956, 3.256, 14.413], [10.242, 7.819, 18.105], [6.034, 6.81, 15.994], [8.519, 3.528, 12.143], [9.856, 5.894, 15.633]]}, "run_times": ["melt and quench of 2 cells with the learned potential PET-MAD, 64 runs (166 atoms): 1,982 to 6,646 s each on 4 vCPUs (AMD EPYC, Intel Xeon).", "r²SCAN relaxation, 126 runs (166 atoms): 110 to 870 s each on 16 vCPUs (AMD EPYC, Intel Xeon).", "HSE06 single point, 4 runs (166 atoms): 451 to 991 s each on 16 vCPUs (AMD EPYC, Intel Xeon)."]}